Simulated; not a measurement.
{"formula": "Zr5In3Ga", "space_group": "P6_3/mcm", "property": "relaxed structure and formation energy", "method": {"name": "r²SCAN", "program": "dft", "known_error": "On alloys and other crystals with few anions or none in our tests, it missed measured formation enthalpies by 0.05 eV per atom and volumes by 1.5% on average. Its competing phases and elements may have used any of our builds. Put on one zero, their energies agreed within 0.13 meV per atom in nine of ten, but about one magnetic run in fifty ended in another state."}, "notes": ["A learned potential took the relaxation's first steps, and DFT finished it. No distortion of lower symmetry was looked for, except any that an order of spins or orbitals brings, so the crystal may be unstable against one.", "The hull is built from a list of measured and predicted phases of these elements, in the same method. Most of those were relaxed by a learned potential and then loosely by DFT, which in a few left the potential's cell as it was.", "In our tests the cohesive energies of 22 transition metals missed by 0.4 eV per atom on average, and a compound carries its elements' errors in proportion.", "The states at the Fermi level are averaged over about 0.1 eV.", "A label such as Zr1 counts that element's sites, in the structure's order.", "The formation energy is relative to ω-Zr (lower in r²SCAN than its usual form), tetragonal In and α-Ga.", "Our list of phases has no other structure of this formula, so none was compared."], "caution": "Some of these results are doubtful; see the notes after them.", "values": {"formation_energy_eV_per_atom": -0.484, "energy_above_hull_meV_per_atom": 0, "cohesive_energy_eV_per_atom": 4.76, "band_gap_eV": 0.0, "states_at_fermi_level_per_eV_per_atom": 0.7, "unenhanced_sommerfeld_coefficient_mJ_per_K2_per_mol_of_atoms": 1.64, "density_g_per_cm3": 7.38, "volume_Å3_per_atom": 21.75, "magnetic_order": "antiferromagnetic", "kind_of_order_is_decided_in_this_method": true, "net_moment_μB_per_formula_unit": 0.0, "dimensions_of_bonding": 3, "is_polar": false, "nearest_neighbours_Å": {"Zr–Ga": 2.73, "Zr–Zr": 2.96, "Zr–In": 2.98}, "neighbours": {"Zr1": "8 Zr (2 at 2.96 and 6 at 3.59 Å) and 6 In at 3.09 Å", "Zr2": "2 Ga at 2.73 Å, 5 In (2 at 2.98, 1 at 3.08 and 2 at 3.15 Å) and 8 Zr (4 at 3.59 and 4 at 3.74 Å)", "In": "9 Zr at 2.98 to 3.15 Å and 2 In at 3.57 Å", "Ga": "6 Zr at 2.73 Å and 2 Ga at 2.96 Å"}, "shortest_distances_of_other_pairs_Å": {"In–Ga": 3.68}, "lowest_mixture_of_other_formulas": [{"formula": "ZrIn", "space_group": "P4/mmm", "share_of_atoms": 0.5, "formation_energy_eV_per_atom": -0.434, "structure_is_from": "the Materials Project"}, {"formula": "Zr3Ga2", "space_group": "P4/mbm", "share_of_atoms": 0.278, "formation_energy_eV_per_atom": -0.619, "structure_is_from": "the Materials Project"}, {"formula": "Zr5In3", "space_group": "I4/mcm", "share_of_atoms": 0.222, "formation_energy_eV_per_atom": -0.375, "structure_is_by_analogy": true}], "energy_above_that_mixture_meV_per_atom": -11}, "structure": {"cell": {"a": 8.745, "c": 5.91}, "sites": [["Zr", "4d", "1/3", "2/3", 0], ["Zr", "6g", 0.2623, 0, 0.25], ["In", "6g", 0.6143, 0, 0.25], ["Ga", "2b", 0, 0, 0]], "relaxed_in": "r²SCAN", "before_relaxation": {"source": "a calculated one from the Open Quantum Materials Database", "space_group": "P6_3/mcm", "cell": {"a": 8.792, "c": 5.892}, "sites": [["Zr", "4d", "1/3", "2/3", 0], ["Zr", "6g", 0.2639, 0, 0.25], ["In", "6g", 0.6151, 0, 0.25], ["Ga", "2b", 0, 0, 0]]}}, "notes_on_the_results": {"notes": ["The relaxed crystal is itself among the listed phases, one from OQMD.", "Only some starts reach its moments, and DFT often gives such a metal moments that the real one lacks, so this one's may not be real.", "In its magnetic order, a distortion shifts atoms by up to 0.01 Å, which is averaged out in the structure that is given."]}, "run_times": {"relaxation_and_ground_state": ["The learned potential PET-MAD, first guess at the structure, which DFT may not use (18 atoms): 13 s on 4 vCPUs (AMD EPYC).", "r²SCAN single point, 7 runs (18 atoms): from 15 s (96 k-points, light settings) to 34 s (96 k-points, spin-polarised, light settings) on 4 vCPUs (AMD EPYC), summing to 3.1 min.", "r²SCAN single point, 12 runs: from 9 s (18 atoms, 324 k-points) to 58 s (36 atoms, 48 k-points, spin-polarised, light settings) on 16 vCPUs (AMD EPYC), summing to 5.8 min.", "r²SCAN relaxation, 5 runs (spin-polarised): from 18 s (18 atoms, 175 k-points, 5 steps) to 2.5 min (36 atoms, 100 k-points, 5 steps) on 16 vCPUs (AMD EPYC), summing to 7.2 min.", "r²SCAN single point with band energies (36 atoms, 180 k-points, bands at 48 k-points, spin-polarised): 2.9 min on 16 vCPUs (AMD EPYC).", "Together these used 4.5 vCPU-hours."]}}